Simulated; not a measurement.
{"formula": "Mn5Ru3", "space_group": "Pmmm", "property": "Mössbauer parameters", "of": {"nucleus": "99Ru"}, "method": {"name": "r²SCAN", "program": "dft", "known_error": "In our tests its isomer shifts missed 11 measured ones by 0.06 mm/s on average, of a range of 1.9."}, "notes": ["The parameters are for atoms at rest. Velocities are for the γ ray of 89.4 keV. The coupling is eQVzz, for the excited level's tabulated quadrupole moment Q of +231 mb (Stone, IAEA, INDC(NDS)-0833, 2021). A site's number counts its element's sites in the structure's order.", "The hyperfine field rests on the calculated magnetic order, leaves out its orbital and dipolar parts, which can be as large, and isn't given as a value. In our tests on two oxides, with parallel spins, it was 0.9 and 2.9 times the measured one.", "The isomer shift is against Ru metal, from the density at the nucleus by a straight line that is fitted to the measured shifts of 11 sites. Four of those are complex ions, which we calculated in salts of our own choice. We haven't compared this nucleus's calculated couplings with measured ones.", "The gradients are those of the magnetic state, whose order, uneven filling of the orbitals or slight distortion can give a site a gradient or an asymmetry that the structure's symmetry forbids.", "Where the asymmetry is near 1, the signs and Vzz's axis say little.", "The remaining notes are on the crystal's structure and ground state.", "r²SCAN can give a metal moments that are too large, or that the real one lacks, and can choose the wrong order.", "r²SCAN's large moments on Mn made several metals' volumes over 5% too large in our tests."], "structure": {"cell": {"a": 3.098, "b": 4.203, "c": 8.383}, "sites": [["Mn", "1a", 0, 0, 0], ["Mn", "1c", 0, 0, 0.5], ["Mn", "1f", 0.5, 0.5, 0], ["Mn", "2r", 0, 0.5, 0.2527], ["Ru", "1h", 0.5, 0.5, 0.5], ["Ru", "2s", 0.5, 0, 0.2471]], "relaxed_in": "r²SCAN", "starting_structure": "a calculated one from the Alexandria database"}, "values": {"sites": {"Ru1": {"isomer_shift_mm_per_s": -0.14, "quadrupole_coupling_mm_per_s": -0.1, "Vzz_1e21_V_per_m2": -1.3, "asymmetry": 0.84, "Vzz_axis": "along b", "contact_hyperfine_field_T": null}, "Ru2": {"isomer_shift_mm_per_s": -0.14, "quadrupole_coupling_mm_per_s": 0.06, "Vzz_1e21_V_per_m2": 0.71, "asymmetry": 0.21, "Vzz_axis": "along b", "contact_hyperfine_field_T": null}}, "mean_isomer_shift_mm_per_s": -0.14}, "ground_state": {"method": "r²SCAN", "program": "dft", "energy_above_hull_meV_per_atom": 20, "magnetic_order": "ferrimagnetic"}, "notes_on_the_results": {"notes": ["At Ru1 the calculation gives a contact hyperfine field of −46.8 T, counted as positive along the crystal's net spin moment.", "At Ru2 the calculation gives a contact hyperfine field of −38.4 T, counted as positive along the crystal's net spin moment.", "By Löwdin's projections, Ru1's d orbitals hold 7.50 electrons, and dxy + dx²−y² − (dxz + dyz)/2 − dz² is −0.03, with z along the axis of Vzz; Ru2's d orbitals hold 7.56 electrons, and dxy + dx²−y² − (dxz + dyz)/2 − dz² is +0.01, with z along the axis of Vzz. These counts move charge from anions to cations, so they compare only between sites with like neighbours, and to about 0.03 electron. A positive imbalance makes Vzz more positive, but uneven p orbitals, which aren't counted, often outweigh it."]}, "run_times": {"this_property": ["r²SCAN single point with electric field gradients, 2 runs (8 atoms, spin-polarised): 32 s (1,650 k-points) and 73 s (3,458 k-points) on 16 vCPUs (AMD EPYC).", "r²SCAN single point (8 atoms, 800 k-points, spin-polarised): 77 s on 16 vCPUs (Intel Xeon).", "Together these used 49 vCPU-minutes."]}}